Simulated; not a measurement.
{"formula": "BaSO4", "space_group": "Pnma", "property": "relaxed structure and ground state", "method": {"name": "LAK", "program": "VASP 6.6.1", "in_general": "The crystal is relaxed with density functional theory in VASP, a plane-wave PAW code, using LAK, a meta-GGA functional, with spin. DFT starts from a learned potential's guess (PET-MAD or PET-OMat) where that lies near the starting structure, and from the starting structure too where the guess goes far. A few collinear magnetic orders are tried wherever a moment survives, and the relaxation keeps the starting symmetry unless such an order lowers it. All this is at 0 K, for perfectly ordered crystals, without zero-point energy, spin–orbit coupling, a Hubbard U or long-range dispersion forces. VASP gives the energies, forces and stresses, and our own optimiser moves the atoms and the cell, with the stress corrected for the finite cutoff."}, "structure": {"cell": {"a": 8.949, "b": 5.467, "c": 7.194}, "sites": [["Ba", "4c", 0.1851, 0.25, 0.1586], ["S", "4c", 0.0624, 0.25, 0.6916], ["O", "4c", 0.1832, 0.25, 0.5512], ["O", "4c", 0.4131, 0.25, 0.8928], ["O", "8d", 0.0796, 0.0297, 0.812]], "relaxed_in": "LAK", "starting_structure": "a measured one from the Crystallography Open Database", "before_relaxation": {"space_group": "Pnma", "cell": {"a": 8.881, "b": 5.454, "c": 7.157}, "sites": [["Ba", "4c", 0.1845, 0.25, 0.1584], ["S", "4c", 0.0625, 0.25, 0.691], ["O", "4c", 0.1824, 0.25, 0.5501], ["O", "4c", 0.412, 0.25, 0.8927], ["O", "8d", 0.0806, 0.0301, 0.8111]]}}, "values": {"volume_Å3_per_atom": 14.66, "density_g_per_cm3": 4.4, "formation_energy_eV_per_atom": -2.481, "band_gap_eV": 6.92, "least_direct_gap_eV": 6.97, "magnetic_order": "none"}, "measured": ["Measured at 293 K: a = 8.881 Å, b = 5.454 Å and c = 7.157 Å (Paulsen et al., Zeitschrift für Kristallographie - New Crystal Structures, 2023; COD 8107510). The relaxed volume is 1.5% larger. In the measured cell, the relaxed fractional coordinates put every atom within 0.02 Å of its measured place."], "notes_on_the_results": {"notes": ["Relaxed BaSO₄: space group Pnma, 24 atoms in the primitive cell, 14.66 Å³ per atom, 4.40 g/cm³", "Neighbours: Ba has 12 O at 2.80 to 3.33 Å. S has 4 O (1 at 1.47, 1 at 1.48 and 2 at 1.49 Å). O1 has 1 S at 1.48 Å and 3 Ba (1 at 2.82 and 2 at 3.08 Å). O2 has 1 S at 1.47 Å and 3 Ba (1 at 2.80 and 2 at 3.33 Å). O3 has 1 S at 1.49 Å and 3 Ba (2 at 2.83 and 1 at 2.93 Å). The shortest Ba–S distance is 3.53 Å.", "Formation energy: −2.481 eV per atom, from bcc Ba (space group Im-3m), orthorhombic S₈ (space group Fddd) and O₂ molecules.", "Magnetism: no moments survive from a start with parallel spins.", "Band gap (LAK): 6.92 eV, indirect, from a point near k = (0, 0, 0.33) to Γ. At their nearest, the two edges' k-points lie 0.29 Å⁻¹ apart. The least direct gap is 6.97 eV, at Γ. Here k is in the reciprocal axes of the conventional cell."]}, "run_times": {"this_calculation": ["The learned potential PET-MAD, first guess at the structure, which DFT may not use (24 atoms): 11 s on 4 vCPUs (Intel Xeon).", "VASP, LAK single point (24 atoms, 18 k-points, spin-polarised, light settings): 11 min on 4 vCPUs (AMD EPYC).", "VASP, LAK single point (24 atoms, 72 k-points): 3.1 min on 16 vCPUs (Intel Xeon).", "The learned potential PET-OMat, finite-difference Hessian to precondition DFT's relaxation (24 atoms): 11 s on 4 vCPUs (AMD EPYC).", "VASP, LAK relaxation (24 atoms, 18 k-points, 3 steps): 5.2 min on 16 vCPUs (Intel Xeon).", "VASP, LAK single point with band energies (24 atoms, 36 k-points, bands at 89 k-points): 12 min on 16 vCPUs (Intel Xeon).", "Together these used 6.1 vCPU-hours."]}}